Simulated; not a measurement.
{"formula": "SrIrCu2", "space_group": "R-3m", "property": "optical response and colour of a metal", "method": {"name": "r²SCAN", "program": "dft", "known_error": "In our tests on 21 metals, its reflectance near 633 nm missed the measured one by 4 percentage points in the median, but by 19 to 28 in copper, TiN and AuAl₂, and in an earlier test by 38 in VN."}, "notes": ["The spectrum is that of independent particles, without local fields or spin–orbit coupling. The free electrons' damping isn't calculated, but taken as 0.1 eV. The transitions between bands are smeared by 0.1 eV, and their lifetimes, which would smooth peaks and dips, are left out.", "A reflectance is a flat surface's at normal incidence, and the colour is that of its mirror reflection in daylight. They and ε are means over polarisations. The film is free-standing and has that mean ε, and the sunlight is AM1.5G. The sphere is far smaller than the wavelength, and a value for a range is a mean over photon energy. The dip is the lowest clear local minimum from 390 to 750 nm, and its place is only rough.", "r²SCAN puts the filled d bands of Cu too high, so any transitions from them begin too low, in a true metal by some tenths of an eV.", "The lowest plasmon is taken as the first energy at which ε₁ rises through zero with an ε₂ under 2, or under 5 if that zero is sharp. The strongest peak of energy loss can lie far higher."], "structure": {"cell": {"a": 4.251, "c": 15.318}, "sites": [["Sr", "3a", 0, 0, 0], ["Ir", "3b", 0, 0, 0.5], ["Cu", "6c", 0, 0, 0.1896]], "relaxed_in": "r²SCAN", "starting_structure": "a calculated one from the Alexandria database"}, "values": {"unscreened_plasma_energy_of_free_electrons_eV": 4.0, "least_unscreened_plasma_energy_over_polarisations_eV": 2.66, "polarisation_of_plasmon_and_onset": "across c", "lowest_plasmon_eV": 6.95, "interband_onset_eV": null, "reflectance_percent": {"450 nm": 52, "550 nm": 49, "633 nm": 47, "650 nm": 47}, "permittivity_at_633_nm": {"ε1": 2.2, "ε2": 16}, "dip_in_reflectance": {"wavelength_nm": 650, "reflectance_percent": 47}, "interband_ε2": {"0.5 eV": 15, "0.75 eV": 16, "1 eV": 27, "1.25 eV": 23, "1.5 eV": 19, "2 eV": 16, "3 eV": 10, "5 eV": 4.2}, "colour_CIELAB": {"L*": 76, "a*": -1, "b*": -3, "C*": 3}, "sunlight_absorbed_by_an_opaque_piece_percent": 48, "daylight_through_a_10_nm_film_percent": 27, "width_of_hyperbolic_range_eV": 0.0, "absorption_of_a_small_sphere_in_water_um2_per_um3": {"400 to 700 nm": 14, "700 to 1350 nm": 4.8}, "mean_interband_ε2_from_800_to_2500_nm": 21}, "ground_state": {"method": "r²SCAN", "program": "dft", "energy_above_hull_meV_per_atom": 78, "magnetic_order": "none"}, "notes_on_the_results": {"notes": ["The free electrons' plasma energy is 4.00 eV (4.5 across c and 2.7 along c). The plasmon is given for light polarised across c, where the crystal conducts best. That polarisation's ε₁ first rises through zero at 0.74 eV, but with an ε₂ of 29 that is too damped to count as a plasmon. The lowest zero that is sharp, or has little loss, is the plasmon at 6.95 eV. By axis, the lowest plasmons are: 6.95 eV (a zero at 0.74 eV is too damped) across c and 0.75 eV along c.", "Up to 8 eV, the mean ε₂ of the transitions between bands has local peaks of 28 at 1.1 eV and 3.3 at 6.5 eV. For light polarised across c, the ε₂ of the transitions between bands is already over 1 at 0.3 eV, the lowest energy that is looked at, so no onset is given. A clear window, in which it stays under 1 just above the plasmon, is looked for only where the plasmon lies under 5 eV.", "At 633 nm, by axis, ε is −0.65 + 20i across c and 8.0 + 7.3i along c. Depending on the polarisation, it reflects 54% across c and 32% along c, a contrast of 23 points by the unrounded values.", "Between 0.5 and 5 eV, a small sphere of it in water absorbs with its most prominent peak at 0.67 eV, where its cross-section for each volume is 11 μm² per μm³ and ε is −3.3 + 2.6i for the polarisation that absorbs most. By 5 eV that cross-section has risen further, to 126. The sphere's plasmon needs ε₁ near −3.5 and a small ε₂.", "From 1.09 eV to 5.45 eV, ε₁ is negative for one polarisation and positive for another, and that is the widest of several such stretches. But to count as hyperbolic it has to be larger in size than ε₂ in both, and no such range is 0.05 eV wide. Within that stretch it comes nearest at 2.96 eV, where ε is −8.3 + 12i across c and 5.5 + 8.2i along c."]}, "run_times": {"this_property": ["r²SCAN single point with independent-particle optics (4 atoms, 700 k-points, 175-point k-mesh for the optics, 67 bands, k·p interpolation between the k-points): 62 s on 4 vCPUs (Intel Xeon)."]}}